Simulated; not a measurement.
{"formula": "CoV2O6", "space_group": "Amm2", "property": "effective masses", "method": {"name": "r²SCAN+U without spin–orbit coupling or phonons, as the bare bands' conductivity masses, averaged over each edge's carriers at 300 K", "program": "The DFT code and BoltzTraP2 26.3.1"}, "notes": ["A carrier's mass is the harmonic mean over directions.", "The distance to the next band is the least at one k-point, among the states within 0.1 eV of the edge.", "The masses are averaged over magnetic domains.", "The moments are held in their order, which a real crystal may have lost at 300 K. Another order, even of nearly the same energy, can halve or double a heavy mass.", "These masses can depend strongly on the U, and with the same U two codes differed by a quarter in one of our tests. Real carriers in such a crystal may hop as small polarons, which are left out.", "The remaining notes are on the crystal's structure and ground state.", "In our tests on oxides, the gap in r²SCAN with a U missed measured ones by 0.5 eV on average, and was about as often too wide as too narrow.", "r²SCAN+U can choose the wrong magnetic order, or give one to a crystal that really has none."], "caution": "Some of these results are doubtful; see the notes after them.", "values": {"electron_mass_mₑ": 3.4, "electron_masses_by_direction_mₑ": {"along a": 2.4, "along b": 2.6, "along c": 12}, "electron_density_of_states_mass_mₑ": 3.5, "effective_density_of_conduction_states_at_300_K_per_cm3": 1.7e+20, "distance_to_the_next_conduction_band_of_its_spin_eV": 0.07, "hole_mass_mₑ": 3.4, "hole_masses_by_direction_mₑ": {"along b": 2.3, "along c": 3.7, "along a": 5.4}, "hole_density_of_states_mass_mₑ": 3.3, "effective_density_of_valence_states_at_300_K_per_cm3": 1.5e+20, "distance_to_the_next_valence_band_of_its_spin_eV": 0.24}, "structure": {"cell": {"a": 5.149, "b": 5.448, "c": 9.516}, "sites": [["Co", "2a", 0, 0, 0], ["V", "2a", 0, 0, 0.3783], ["V", "2b", 0.5, 0, 0.5045], ["O", "2a", 0, 0, 0.2061], ["O", "2b", 0.5, 0, 0.6696], ["O", "8f", 0.2429, 0.2212, 0.4439]], "relaxed_in": "r²SCAN+U (U = 2.3 eV on Co and 1 eV on V)", "starting_structure": "a calculated one from the Alexandria database"}, "ground_state": {"method": "r²SCAN+U", "program": "dft", "energy_above_hull_meV_per_atom": 84, "magnetic_order": "antiferromagnetic"}, "notes_on_the_results": {"notes": ["The magnetic cell is twice as large as the crystal's primitive cell. That folds the bands, so the next band can be the same one, brought from another wavevector.", "The remaining notes are on the crystal's structure and ground state.", "The crystal lies 84 meV per atom above another structure of this formula, one from the Materials Project in space group C2/m.", "Another structure of this formula, a measured one (COD 2002873) in space group P-1, lies 82 meV per atom below the crystal."], "on_the_method": {"known_error": "We have no test on magnets or on bands as narrow as its electrons' and holes', whose masses depend strongly on the functional and the U, and whose real carriers often hop as small polarons."}}, "run_times": {"this_property": ["r²SCAN+U single point with band energies, 5 runs (18 atoms, 144 k-points, spin-polarised): from 33 s (bands at 65 k-points) to 2.4 min (bands at 320 k-points) on 16 vCPUs (Intel Xeon), summing to 6.9 min.", "BoltzTraP2, band interpolation and Boltzmann transport (18 atoms, 14 bands, 393 irreducible k-points): 7 s on 4 vCPUs (AMD EPYC).", "Together these used 1.8 vCPU-hours."]}}